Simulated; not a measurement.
{"material": "amorphous SiO₂/largely crystalline HfO₂ with an oxide layer of Ti", "family": "dipole layers between amorphous silica and largely crystalline hafnia", "design": {"dopant": "Ti", "codopant": null, "share": 50}, "added_cations_1e14_per_cm2": {"Ti": 7.26}, "method": "Learned potentials made this structure. NEP89 quenched the two films, and PET-MAD relaxed them, and then, with every mass set to 25 u, melted the middle of the stack at 5000 K, held it at 3200 K for 4.5 ps, cooled it to 1400 K in 9 ps and then to 100 K, and relaxed it. r²SCAN at 500 eV (PAW, Γ point, dipole correction) then relaxed it for up to 12 steps, towards 0.12 eV/Å. Atoms tagged 0 stayed where the potentials put them, and those tagged 2 moved as one body. The undoped stacks' and crystalline oxides' values were calculated beforehand in the DFT code, with the same PAW files. A threshold shift is the vacuum step of a blank, which is the same stack with a layer of HfO₂, less this stack's.", "check_against_measurements": "This method missed its check: for six elements, differences between mean shifts were 0.32 V off, where 0.25 was allowed and predicting no change gives 0.44. That supports a large change's direction, and not its size. The other quantities are unchecked. Measured with Ti alone, in other stacks: about +0.25 V for 1 nm of its oxide (Maeng et al., Applied Physics Letters 96, 082905, 2010).", "limits": "There is no silicon channel, gate metal or fixed charge, and the layer was put at the interface by hand. The potentials have no explicit long-range electrostatics. PET-MAD's energies favour large dipoles more than r²SCAN's do, so it probably exaggerates differences between layers. The slab's free faces can set its gap. The melt's height is fixed by an assumed volume for each oxide, which the added thickness mostly repeats.", "note": "This is one small glass. Its step scatters from glass to glass by 0.6 to 1.2 V, depending on the layer, so only the mean of many is a prediction. A state's shares are as the DFT code divides it among the atoms, and another division would give other shares.", "zero_of_the_shifts": "The blank only adds HfO₂ to HfO₂, which should shift nothing, yet its vacuum step lies 0.26 ± 0.05 V from that of the stack with no layer, for an unknown cause. So the zero of these shifts is unsure by about that much, and those from the blank were mostly more negative than the measured ones. This layer's mean shift is negative from the blank and positive from the stack with no layer, so the calculation doesn't show which way it moves a threshold.", "threshold_shift_of_all_cells_V": {"mean": -0.029, "standard_error": 0.062, "cells": 127, "mean_from_the_stack_with_no_layer": 0.234}, "r2SCAN": {"vacuum_step_hafnia_less_silica_eV": -2.032, "slab_gap_eV": 3.623, "highest_filled_state_shares": {"Si": 0.0, "O": 0.93, "Hf": 0.06, "Ti": 0.02}, "lowest_empty_state_shares": {"Si": 0.0, "O": 0.21, "Hf": 0.08, "Ti": 0.7}, "threshold_shift_V": 0.659, "largest_force_left_eV_per_angstrom": 0.11, "dopants": {"Ti": {"effective_coordination_number": 4.28, "oxygen_bond_angstrom": 1.853, "share_of_its_oxygens_on_Si": 0.28, "share_of_its_oxygens_on_Hf": 0.59}}, "Si_O_Si_bridges": 43, "oxygens_on_one_Si": 10, "O_O_bonds": 0}, "structure_from_the_learned_potentials": {"cell_angstrom": [10.5, 10.5, 29.0], "elements": "Si Si Si O Si O Si O O O O Si Si Si Si O O Si O Si Si O O Si O Si O O Si O O Si O Si O Si Si O Si Si Si O O O O O O O O Si O O O O Si O O O O O O O O O O O O O O O O O O Hf Hf O O O O O O O O O Hf O O O O O O O O Hf O O O Hf O Hf O O Hf O Hf Hf Hf O O O Hf O O Hf Hf O O Hf O O Hf Hf O O O Hf Hf O O Hf Hf O Hf O O O O Hf Hf O O Hf O O O O O O O Ti O Ti O O Ti Ti O O O Ti Ti Ti O Ti O O O O", "tags": "101111000111011101011101101001101000010001110000010101001001000001010111211112112111222122212111221211221122222222112222112121111211212112121221111111111111111111111111", "positions_angstrom": [[3.016, 6.582, 11.534], [4.583, 10.281, 6.252], [5.658, 5.003, 12.279], [7.482, 9.255, 10.503], [8.912, 9.946, 10.827], [8.446, 3.802, 10.183], [7.96, 3.932, 8.638], [3.571, 0.845, 5.494], [2.392, 4.998, 7.756], [1.886, 3.39, 13.267], [5.881, 6.991, 9.781], [8.602, 6.205, 11.983], [2.43, 1.911, 6.011], [3.764, 0.294, 11.247], [4.588, 2.915, 10.613], [2.932, 0.723, 9.929], [4.439, 0.126, 7.855], [1.822, 3.939, 11.741], [9.932, 1.533, 7.511], [9.494, 3.599, 11.393], [8.545, 1.219, 13.281], [4.461, 6.097, 12.118], [4.771, 2.489, 9.033], [2.508, 9.262, 13.287], [5.683, 4.006, 10.99], [3.667, 1.329, 8.657], [3.1, 6.591, 9.903], [2.744, 3.464, 5.583], [8.448, 7.494, 6.809], [8.904, 7.424, 12.98], [3.742, 9.574, 14.336], [3.612, 7.319, 6.539], [1.839, 5.547, 11.915], [7.721, 10.218, 6.071], [0.664, 5.128, 5.89], [2.115, 6.365, 8.588], [6.062, 6.389, 8.278], [9.363, 1.192, 14.699], [2.249, 4.91, 6.131], [8.604, 1.15, 8.364], [9.87, 1.815, 5.907], [3.112, 3.527, 10.861], [10.089, 8.888, 10.392], [8.819, 6.63, 10.43], [9.361, 3.34, 5.569], [0.924, 1.578, 5.442], [7.606, 2.42, 8.179], [9.434, 7.773, 8.087], [8.337, 8.736, 5.769], [9.905, 7.474, 9.579], [4.711, 6.505, 7.418], [4.716, 1.59, 11.573], [7.852, 10.403, 7.683], [1.971, 2.056, 18.94], [9.651, 4.77, 6.313], [9.295, 4.494, 7.886], [0.686, 6.521, 9.335], [6.132, 10.405, 5.725], [3.072, 6.178, 5.483], [9.515, 4.934, 12.308], [4.128, 8.732, 5.953], [7.008, 7.414, 7.503], [8.808, 6.131, 5.979], [6.715, 4.896, 8.267], [2.352, 7.602, 7.549], [8.916, 10.382, 12.397], [8.712, 0.802, 5.327], [2.69, 7.949, 12.346], [2.51, 1.845, 7.638], [9.012, 0.778, 9.885], [7.039, 5.812, 12.168], [0.535, 3.388, 10.935], [8.634, 1.406, 23.599], [1.959, 6.498, 19.844], [8.351, 10.436, 19.58], [4.619, 8.412, 19.966], [9.143, 4.066, 15.573], [8.604, 3.156, 21.645], [5.7, 6.169, 17.296], [1.885, 8.554, 19.917], [0.95, 8.392, 23.673], [0.425, 6.878, 18.632], [7.184, 7.581, 19.19], [4.893, 4.847, 20.041], [4.759, 4.894, 22.129], [8.638, 8.398, 23.609], [8.602, 10.145, 21.653], [7.243, 6.313, 14.946], [5.879, 3.147, 21.833], [3.389, 1.398, 23.611], [8.607, 6.656, 21.643], [4.515, 1.285, 19.939], [0.634, 6.65, 21.844], [3.409, 3.244, 19.567], [0.596, 8.588, 16.597], [9.841, 4.86, 20.082], [3.39, 8.389, 23.599], [7.348, 6.647, 23.225], [9.615, 8.561, 19.977], [10.014, 4.902, 22.13], [8.615, 6.84, 17.243], [5.454, 4.098, 13.601], [7.343, 3.152, 23.225], [3.355, 6.628, 21.651], [8.956, 6.517, 19.267], [5.737, 1.467, 17.923], [10.014, 8.397, 22.142], [3.349, 10.151, 21.654], [3.35, 3.138, 21.645], [3.388, 4.885, 23.605], [10.015, 1.4, 22.137], [0.948, 1.4, 23.668], [0.945, 4.9, 23.663], [7.346, 10.149, 23.233], [7.634, 5.064, 16.46], [2.025, 4.589, 19.842], [0.627, 3.15, 21.847], [2.099, 10.145, 23.243], [6.199, 8.395, 23.657], [0.628, 10.147, 21.859], [8.869, 3.148, 19.404], [5.43, 6.626, 19.288], [6.193, 4.898, 23.654], [6.21, 8.629, 15.734], [8.635, 4.906, 23.596], [7.713, 8.642, 17.102], [5.755, 2.45, 14.749], [5.756, 0.768, 15.982], [7.852, 4.771, 18.55], [2.098, 6.641, 23.236], [3.328, 9.958, 19.525], [4.18, 2.79, 17.752], [4.758, 1.399, 22.135], [6.741, 10.07, 18.29], [6.196, 1.404, 23.658], [8.67, 9.009, 15.286], [6.314, 8.353, 12.859], [4.766, 8.393, 22.132], [2.401, 1.457, 17.162], [5.874, 10.148, 21.849], [9.716, 1.336, 20.05], [2.098, 3.146, 23.234], [5.88, 6.644, 21.834], [4.056, 0.106, 17.587], [0.844, 0.789, 16.057], [1.731, 10.231, 18.25], [3.265, 5.319, 15.442], [3.702, 2.277, 15.16], [3.433, 6.455, 18.462], [3.965, 6.452, 16.691], [3.704, 8.169, 16.501], [4.701, 9.617, 15.852], [9.056, 2.429, 12.371], [9.287, 9.811, 17.889], [0.483, 8.865, 18.424], [7.539, 7.886, 14.131], [4.658, 9.495, 10.93], [1.06, 9.277, 13.993], [6.984, 1.445, 13.583], [10.066, 2.559, 15.957], [6.047, 8.342, 11.047], [0.003, 9.758, 15.38], [7.289, 1.849, 19.233], [2.616, 3.695, 14.899], [2.614, 0.063, 12.332], [9.575, 2.504, 17.642], [1.404, 3.225, 16.177], [6.551, 3.266, 16.372]]}, "structure_after_r2SCAN": {"cell_angstrom": [10.5, 10.5, 29.0], "elements": "Si Si Si O Si O Si O O O O Si Si Si Si O O Si O Si Si O O Si O Si O O Si O O Si O Si O Si Si O Si Si Si O O O O O O O O Si O O O O Si O O O O O O O O O O O O O O O O O O Hf Hf O O O O O O O O O Hf O O O O O O O O Hf O O O Hf O Hf O O Hf O Hf Hf Hf O O O Hf O O Hf Hf O O Hf O O Hf Hf O O O Hf Hf O O Hf Hf O Hf O O O O Hf Hf O O Hf O O O O O O O Ti O Ti O O Ti Ti O O O Ti Ti Ti O Ti O O O O", "tags": "101111000111011101011101101001101000010001110000010101001001000001010111211112112111222122212111221211221122222222112222112121111211212112121221111111111111111111111111", "positions_angstrom": [[3.038, 6.435, 11.517], [4.583, 10.281, 6.252], [5.691, 4.879, 12.31], [7.49, 9.209, 10.412], [8.922, 9.882, 10.756], [8.43, 3.745, 10.185], [7.96, 3.932, 8.638], [3.571, 0.845, 5.494], [2.392, 4.998, 7.756], [1.863, 3.178, 13.159], [5.872, 6.945, 9.796], [8.625, 6.092, 11.934], [2.43, 1.911, 6.011], [3.742, 0.25, 11.246], [4.593, 2.872, 10.615], [2.927, 0.705, 9.926], [4.439, 0.126, 7.855], [1.807, 3.836, 11.677], [9.932, 1.533, 7.511], [9.494, 3.483, 11.367], [8.558, 1.062, 13.21], [4.449, 5.922, 12.161], [4.771, 2.489, 9.033], [2.494, 9.103, 13.23], [5.723, 3.92, 11.0], [3.667, 1.329, 8.657], [3.118, 6.504, 9.895], [2.744, 3.464, 5.583], [8.448, 7.494, 6.809], [8.961, 7.3, 12.935], [3.683, 9.346, 14.33], [3.612, 7.319, 6.539], [1.831, 5.437, 11.912], [7.721, 10.218, 6.071], [0.664, 5.128, 5.89], [2.115, 6.365, 8.588], [6.062, 6.389, 8.278], [9.351, 0.92, 14.63], [2.249, 4.91, 6.131], [8.604, 1.15, 8.364], [9.87, 1.815, 5.907], [3.12, 3.5, 10.807], [10.105, 8.825, 10.373], [8.815, 6.548, 10.39], [9.361, 3.34, 5.569], [0.924, 1.578, 5.442], [7.606, 2.42, 8.179], [9.434, 7.773, 8.087], [8.337, 8.736, 5.769], [9.904, 7.421, 9.563], [4.711, 6.505, 7.418], [4.667, 1.558, 11.605], [7.852, 10.403, 7.683], [1.874, 1.847, 18.731], [9.651, 4.77, 6.313], [9.295, 4.494, 7.886], [0.691, 6.487, 9.333], [6.132, 10.405, 5.725], [3.072, 6.178, 5.483], [9.519, 4.817, 12.285], [4.128, 8.732, 5.953], [7.008, 7.414, 7.503], [8.808, 6.131, 5.979], [6.715, 4.896, 8.267], [2.352, 7.602, 7.549], [8.939, 10.249, 12.331], [8.712, 0.802, 5.327], [2.733, 7.829, 12.275], [2.51, 1.845, 7.638], [9.028, 0.749, 9.872], [7.059, 5.73, 12.205], [0.522, 3.303, 10.858], [8.679, 0.877, 23.507], [2.051, 6.021, 19.737], [8.356, 9.946, 19.5], [4.69, 7.859, 19.865], [9.193, 3.741, 15.483], [8.648, 2.628, 21.552], [5.794, 5.824, 17.178], [1.975, 8.065, 19.808], [0.994, 7.863, 23.58], [0.501, 6.405, 18.552], [7.267, 7.139, 19.12], [4.948, 4.323, 19.946], [4.803, 4.365, 22.037], [8.682, 7.87, 23.516], [8.646, 9.617, 21.56], [7.326, 6.046, 14.918], [5.923, 2.619, 21.74], [3.433, 0.87, 23.519], [8.651, 6.128, 21.551], [4.464, 0.799, 19.846], [0.678, 6.122, 21.751], [3.409, 2.791, 19.492], [0.686, 8.218, 16.543], [9.871, 4.347, 19.979], [3.434, 7.861, 23.507], [7.392, 6.119, 23.133], [9.705, 8.065, 19.913], [10.058, 4.374, 22.038], [8.713, 6.387, 17.187], [5.535, 3.934, 13.613], [7.387, 2.623, 23.133], [3.399, 6.099, 21.559], [9.044, 6.047, 19.189], [5.752, 1.027, 17.825], [10.059, 7.868, 22.05], [3.393, 9.622, 21.562], [3.394, 2.61, 21.553], [3.432, 4.356, 23.513], [10.059, 0.871, 22.045], [0.992, 0.872, 23.575], [0.989, 4.371, 23.571], [7.39, 9.621, 23.141], [7.686, 4.706, 16.374], [2.081, 4.146, 19.966], [0.671, 2.621, 21.754], [2.143, 9.617, 23.15], [6.243, 7.866, 23.564], [0.672, 9.618, 21.767], [8.836, 2.677, 19.316], [5.547, 6.093, 19.196], [6.238, 4.37, 23.562], [6.222, 8.295, 15.642], [8.679, 4.378, 23.504], [7.707, 8.148, 17.042], [5.728, 2.2, 14.664], [5.746, 0.451, 15.865], [7.819, 4.361, 18.503], [2.142, 6.113, 23.144], [3.422, 9.44, 19.42], [4.206, 2.34, 17.676], [4.802, 0.87, 22.043], [6.745, 9.613, 18.174], [6.24, 0.876, 23.566], [8.684, 8.656, 15.271], [6.334, 8.223, 12.814], [4.81, 7.865, 22.04], [2.389, 1.075, 17.081], [5.918, 9.62, 21.756], [9.707, 0.843, 19.949], [2.143, 2.617, 23.142], [5.924, 6.115, 21.742], [4.074, -0.323, 17.488], [0.798, 0.392, 16.048], [1.753, 9.89, 18.305], [3.268, 4.967, 15.379], [3.685, 1.992, 15.028], [3.529, 5.912, 18.355], [4.036, 6.076, 16.59], [3.744, 7.791, 16.459], [4.722, 9.281, 15.787], [9.092, 2.313, 12.363], [9.288, 9.284, 17.844], [0.557, 8.429, 18.365], [7.547, 7.616, 14.056], [4.667, 9.48, 10.924], [1.038, 9.03, 13.918], [6.993, 1.265, 13.492], [10.048, 2.215, 15.879], [6.058, 8.326, 11.014], [-0.0, 9.384, 15.347], [7.27, 1.371, 19.173], [2.566, 3.377, 14.812], [2.604, -0.057, 12.334], [9.48, 2.077, 17.539], [1.385, 2.829, 16.085], [6.562, 2.955, 16.274]]}, "run_times": ["melt and quench of 2 cells with the learned potential PET-MAD, 64 runs (168 atoms): 2,288 to 5,323 s each on 4 vCPUs (AMD EPYC, Intel Xeon).", "r²SCAN relaxation, 128 runs (168 atoms): 71 to 881 s each on 16 vCPUs (AMD EPYC, Intel Xeon).", "HSE06 single point, 4 runs (168 atoms): 429 to 846 s each on 16 vCPUs (AMD EPYC, Intel Xeon)."]}